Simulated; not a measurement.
{"material": "amorphous Hf₆₆Ta₁₇Zr₁₇ oxide", "nominal_atomic_percent": {"Hf": 21.39, "O": 67.59, "Ta": 5.51, "Zr": 5.51}, "how_its_cells_were_made": "The learned potential PET-MAD-S 1.6 cooled 6 melts of about 100 atoms (starting temperature 4100 to 4500 K) at 90 to 290 K/ps, with its pressure corrected to DFT's, to 45% of their starting temperature, and then to 300 K in a few ps. VASP, in r²SCAN+rVV10 without spin, then relaxed each glass's atoms and volume at 0 K. Springs kept the hot anions from pairing. So fast a quench leaves more disorder than a real glass has, and the composition may really crystallise or unmix.", "cell": "Number 3 of 6. One cell's values scatter about the glass's.", "atoms_in_the_cell": {"Hf": 21, "O": 66, "Ta": 4, "Zr": 7}, "structure": {"method": "A learned potential's quench, last relaxed in r²SCAN+rVV10 by our DFT code.", "cubic_cell_side_angstrom": 10.652, "positions_angstrom": {"Hf": [[7.18, 5.15, 3.85], [0.45, 2.11, 8.38], [8.32, 9.67, 2.31], [10.1, 7.42, 8.25], [2.19, 0.7, 3.49], [6.46, 7.06, 7.17], [8.91, 7.54, 5.16], [2.96, 6.23, 0.91], [7.06, 10.61, 6.78], [7.91, 2.93, 8.4], [7.95, 2.99, 1.45], [4.02, 9.56, 5.56], [5.55, 0.59, 2.52], [2.68, 6.79, 7.95], [10.54, 4.6, 3.0], [2.18, 10.07, 8.86], [0.5, 8.31, 2.09], [5.34, 7.93, 2.46], [3.21, 2.39, 0.01], [5.8, 2.77, 5.57], [4.42, 3.69, 2.76]], "O": [[2.45, 5.55, 6.28], [2.48, 1.7, 8.77], [0.85, 5.91, 8.79], [3.05, 7.92, 6.27], [9.3, 7.98, 1.36], [1.4, 7.63, 3.65], [0.15, 3.44, 4.68], [8.49, 0.82, 8.13], [4.64, 3.17, 9.32], [8.52, 9.48, 6.05], [4.81, 9.72, 1.29], [7.15, 9.05, 0.54], [6.4, 4.02, 2.26], [7.54, 1.34, 5.31], [8.61, 3.55, 3.43], [9.55, 8.93, 3.74], [0.92, 5.53, 1.35], [3.98, 0.19, 9.83], [5.83, 8.85, 6.58], [1.88, 10.15, 5.03], [9.01, 4.79, 1.17], [6.3, 2.03, 7.54], [7.5, 1.06, 2.24], [3.43, 5.73, 9.64], [5.39, 2.13, 3.79], [2.25, 1.27, 1.46], [1.9, 7.96, 0.77], [3.31, 4.13, 1.07], [4.37, 8.06, 4.19], [10.6, 7.91, 6.21], [2.79, 2.55, 3.86], [0.58, 0.38, 9.89], [6.44, 7.52, 9.22], [0.61, 0.29, 7.41], [4.76, 6.07, 7.59], [7.59, 2.16, 10.28], [6.97, 6.77, 5.11], [5.16, 4.56, 4.51], [3.99, 6.12, 2.66], [9.21, 8.94, 9.12], [5.2, 0.59, 6.01], [4.73, 2.03, 1.37], [1.82, 4.99, 3.82], [4.74, 7.41, 0.58], [10.16, 2.6, 1.83], [6.95, 6.74, 2.33], [9.39, 2.77, 6.93], [0.73, 10.33, 2.3], [3.71, 8.45, 9.03], [3.91, 2.87, 6.47], [6.8, 4.64, 8.12], [9.68, 3.35, 9.32], [8.49, 6.86, 7.12], [3.95, 10.56, 3.65], [1.24, 3.36, 7.21], [9.32, 5.95, 3.92], [6.57, 9.47, 3.24], [7.49, 3.91, 5.53], [9.33, 0.14, 0.88], [3.26, 10.43, 7.26], [6.38, 5.24, 0.0], [1.13, 2.87, 10.45], [6.32, 10.2, 8.89], [1.3, 8.35, 8.38], [10.11, 0.95, 4.68], [9.14, 6.26, 9.71]], "Ta": [[5.12, 9.1, 10.1], [5.26, 4.97, 9.22], [9.08, 2.53, 5.09], [0.38, 1.17, 0.94]], "Zr": [[10.64, 10.0, 5.8], [7.68, 6.9, 0.3], [2.12, 3.72, 5.53], [2.85, 6.67, 4.54], [8.22, 10.45, 9.8], [10.54, 4.87, 10.32], [4.33, 1.42, 7.85]]}}, "density": {"method": "The volume that VASP's r²SCAN+rVV10 gave after the learned potential's quench.", "known_error": "It was 4% from the measured density (root mean square) in 45 oxide glasses and dense films.", "g_per_cm3": 8.47}, "thermal_conductivity": {"method": "Calculated by the harmonic theory of Allen and Feldman, in r²SCAN+rVV10 without spin, by our plane-wave PAW DFT code. That relaxed the cell's atoms again at its volume, to 0.003 eV/Å, and found its force constants by perturbation theory, at 500 eV and Γ. They were interpolated to 4×4×4 wavevectors, with the long-ranged forces of the Born charges. A mode's diffusivity sums its couplings to the others by the heat flux, and we gave that sum's delta function a Gaussian's standard deviation of 1.1 meV, which is four spacings of the lower half of the modes. The modes have Bose–Einstein statistics, and the structure is frozen at every temperature. Anharmonicity, the long free paths of sound waves, any electrons' heat and a film's interfaces are left out.", "known_error": "It usually reads low, and it failed its check on films. For about 55 bulk oxide glasses at room temperature, it gave a median 0.8 of the measured value, and 0.65 to 1.1 for eight in ten. About a quarter of those were measured as diffusivities, which we multiplied by our own heat capacities. For 19 oxide and nitride films the median was 0.8 too, but that range was 0.5 to 1.6, and it predicted the changes between one laboratory's films no better than assuming none. In–Zn and In–Ga–Zn oxides read 0.45 to 0.75, and no oxide of Hf or Zr could be checked. Other temperatures are nearly unchecked, and the cold values can be much lower still, as Si₃N₄'s was at 100 K.", "at_300_k_w_per_m_k": 0.875, "along_x_y_and_z_at_300_k_w_per_m_k": [0.886, 0.86, 0.878], "by_temperature_w_per_m_k": {"100 K": 0.422, "150 K": 0.588, "200 K": 0.715, "250 K": 0.807, "300 K": 0.875, "400 K": 0.959, "500 K": 1.01, "600 K": 1.04}}, "dielectric_response": {"method": "Perturbation theory in r²SCAN+rVV10 by our DFT code, on a shifted 2×2×2 mesh, with the ions' part from the harmonic modes at Γ. One soft mode can dominate that part in a cell.", "known_error": "These weren't themselves checked against measurements. In 356 oxide cells both constants were a median 2% above those of a method in VASP, whose static constant erred by about 25% against measured oxides. That one was 1.6 to 1.8 times too high for five of nine films with much La or Zr, and only 0.4 to 0.6 of the four highest measured constants, those of Nb₂O₅, SrTa₂O₆, LaLuO₃ and a bismuth borate.", "electronic_dielectric_constant": 4.52, "static_dielectric_constant": 20.2, "mean_born_charges_e": {"Hf": 5.09, "O": -2.52, "Ta": 5.76, "Zr": 5.15}}, "notes_on_the_results": {"remarks": ["1 of the 6 melts showed Bragg peaks at first, and ended amorphous only when cooled again, faster."]}, "run_times": ["r²SCAN+rVV10 relaxation, perturbation theory with a field and Allen–Feldman sums in our DFT code (98 atoms): 705 s on 16 vCPUs (AMD EPYC)."]}